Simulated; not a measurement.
{"formula": "LaSmNBr3", "space_group": "C2/m", "property": "relaxed structure and formation energy", "method": {"name": "r²SCAN+rVV10", "program": "our DFT code"}, "notes": ["A learned potential took the relaxation's first steps, and DFT finished it. No distortion of lower symmetry was looked for, except any that an order of spins or orbitals brings, so the crystal may be unstable against one.", "The hull is built from a list of measured and predicted phases of these elements, in the same method. Most of those were relaxed by a learned potential and then loosely by DFT, which in a few left the potential's cell as it was.", "A label such as Br1 counts that element's sites, in the structure's order.", "Our list of phases has no other structure of this formula, so none was compared.", "Sm is calculated as trivalent, with its 4f electrons held in the core, so their moment and levels are left out. Its PAW file is pslibrary's, regenerated with an added f projector that was set by agreement with VASP.", "Holding 4f in the core leaves false steps in formation energy from one lanthanide to the next. The energy above the hull mostly cancels these steps. A frozen 4f shell overstates the lanthanides' contraction. In our r²SCAN tests against measured cells, insulators' volumes were typically 2% too large with Pr or Nd and 1 to 2% too small with Dy to Tm, against 0.5% too large with Y, La or Lu. Sm's empty 4f level may really lie below the conduction band, and narrow the gap.", "The gap in r²SCAN+rVV10 is usually too narrow, unless a real 4f level lies inside it."], "values": {"formation_energy_eV_per_atom": -2.159, "energy_above_hull_meV_per_atom": 29, "band_gap_eV": 2.01, "gap_is_direct": false, "least_direct_gap_eV": 2.66, "density_g_per_cm3": 5.42, "volume_Å3_per_atom": 27.71, "magnetic_order_without_4f_moments": "none", "dimensions_of_bonding": 3, "is_polar": false, "nearest_neighbours_Å": {"Sm–N": 2.3, "La–N": 2.45, "Sm–Br": 2.95, "La–Br": 3.04}, "neighbours": {"La": "2 N at 2.45 Å (112° apart) and 5 Br (2 at 3.04, 1 at 3.11 and 2 at 3.13 Å)", "Sm": "2 N at 2.30 and 2.31 Å (83° apart), 5 Br (2 at 2.95, 2 at 2.97 and 1 at 3.59 Å) and 1 Sm at 3.46 Å", "N": "2 Sm at 2.30 and 2.31 Å and 2 La at 2.45 Å", "Br1": "2 Sm at 2.95 Å and 1 La at 3.04 Å", "Br2": "3 Sm (2 at 2.97 and 1 at 3.59 Å) and 1 La at 3.04 Å", "Br3": "3 La (1 at 3.11 and 2 at 3.13 Å)"}, "shortest_distances_of_other_pairs_Å": {"La–Sm": 3.91}, "lowest_mixture_of_other_formulas": [{"formula": "La2NBr3", "space_group": "I4_1/a", "share_of_atoms": 0.5, "formation_energy_eV_per_atom": -2.248, "structure_is_by_analogy": true}, {"formula": "Sm2NBr3", "space_group": "P-1", "share_of_atoms": 0.5, "formation_energy_eV_per_atom": -2.127, "structure_is_by_analogy": true}], "energy_above_that_mixture_meV_per_atom": 29}, "structure": {"cell": {"a": 16.784, "b": 4.053, "c": 11.175, "beta": 118.98}, "sites": [["La", "4i", 0.1333, 0, 0.2882], ["Sm", "4i", 0.4149, 0, 0.0452], ["N", "4i", 0.4288, 0, 0.8492], ["Br", "4i", 0.0576, 0, 0.7459], ["Br", "4i", 0.2266, 0, 0.1131], ["Br", "4i", 0.3429, 0, 0.4833]], "relaxed_in": "r²SCAN+rVV10", "before_relaxation": {"source": "a calculated one from the Open Quantum Materials Database", "space_group": "C2/m", "cell": {"a": 18.72, "b": 4.064, "c": 11.927, "beta": 123.83}, "sites": [["La", "4i", 0.1358, 0, 0.2854], ["Sm", "4i", 0.4248, 0, 0.0409], ["N", "4i", 0.4274, 0, 0.8494], ["Br", "4i", 0.0412, 0, 0.7546], ["Br", "4i", 0.2124, 0, 0.1131], ["Br", "4i", 0.3344, 0, 0.4903]]}}, "notes_on_the_results": {"notes": ["Through its 2 N and 5 Br, La shares edges with 4 La and 4 Sm, and a corner with 1 Sm. Through its 2 N and 5 Br, Sm shares edges with 4 La and 5 Sm, and a corner with 1 La.", "The crystal's strongest bonds, judged by their lengths, formed layers before its relaxation, and now form a three-dimensional network. A bond that joins them, Sm–Br, has shortened from 4.51 to 3.59 Å.", "The formation energy is relative to double hcp La, rhombohedral Sm, N₂ molecules and solid Br₂.", "No moments survive from a start with parallel spins.", "The band gap is indirect, from the zone-boundary point k = (0.5, 0.5, 0) to the zone-boundary point k = (1, 0, 0). The least direct gap lies at the zone-boundary point k = (1, 0, −0.5). Here k is in the reciprocal axes of the conventional cell."], "on_the_method": {"known_error": "On compounds with a large volume per atom in our tests, it missed measured formation enthalpies by 0.06 eV per atom and volumes by 1.7% on average. Its competing phases and elements may have used any of our builds. Put on one zero, their energies agreed within 0.13 meV per atom in nine of ten, but about one magnetic run in fifty ended in another state."}}, "run_times": {"relaxation_and_ground_state": ["The learned potential PET-OMat, first guess at the structure, which DFT may not use (12 atoms): 7 s on 4 vCPUs (AMD EPYC).", "Our DFT code, r²SCAN+rVV10 single point (12 atoms, 24 k-points, spin-polarised): 25 s on 4 vCPUs (Intel Xeon).", "Our DFT code, r²SCAN+rVV10 single point (12 atoms, 120 k-points): 6 s on 16 vCPUs (AMD EPYC).", "Our DFT code, r²SCAN+rVV10 relaxation, 2 runs (12 atoms): 7 s (36 k-points, 2 steps) and 8 s (24 k-points, 8 steps) on 16 vCPUs.", "Our DFT code, r²SCAN+rVV10 single point with band energies, 2 runs (12 atoms, 36 k-points): 11 s (bands at 41 k-points) and 36 s (bands at 86 k-points) on 16 vCPUs (Intel Xeon).", "Together these used 20 vCPU-minutes."]}}